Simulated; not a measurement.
{"formula": "GaCrV3Se8", "space_group": "R3m", "property": "electric field gradients and quadrupole couplings", "method": {"name": "r²SCAN", "program": "dft", "known_error": "In our tests on 74 crystals, none a known magnet or with a U, 83 quadrupole couplings lay typically 10% from the measured ones, but small ones can be far off, and in four salts with nearly degenerate d orbitals Fe's Mössbauer splittings were mostly 1.6 to 3 times too large."}, "notes": ["The gradients are for atoms at rest. Vzz is the tensor's principal value of largest size. A coupling is the size of eQVzz/h, for the isotope's tabulated quadrupole moment Q (Stone, IAEA, INDC(NDS)-0833, 2021). A site's number counts its element's sites in the structure's order.", "The gradients are those of the magnetic state, whose order, uneven filling of the orbitals or slight distortion can give a site a gradient or an asymmetry that the structure's symmetry forbids. Where it makes a site's atoms differ, the largest is given. An NQR line leaves out the hyperfine field of that order, which would split it.", "The remaining notes are on the crystal's structure and ground state.", "r²SCAN can choose the wrong magnetic order, or give one to a crystal that really has none."], "caution": "Some of these results are doubtful; see the notes after them.", "structure": {"cell": {"a": 7.292, "c": 18.063}, "sites": [["Ga", "3a", 0, 0, 0], ["Cr", "3a", 0, 0, 0.3761], ["V", "9b", 0.1896, 0.8104, 0.2012], ["Se", "3a", 0, 0, 0.1347], ["Se", "3a", 0, 0, 0.6253], ["Se", "9b", 0.1641, 0.8359, 0.4531], ["Se", "9b", 0.178, 0.822, 0.9501]], "relaxed_in": "r²SCAN", "starting_structure": "a calculated one from the Alexandria database"}, "values": {"sites": {"Ga": {"Vzz_1e21_V_per_m2": -0.49, "asymmetry": 0.0, "Vzz_axis": "along c (towards a neighbouring Se)", "isotope": "69Ga", "quadrupole_coupling_size_MHz": 2.02, "highest_NQR_line_MHz": 1.01}, "Cr": {"Vzz_1e21_V_per_m2": 0.33, "asymmetry": 0.0, "isotope": "53Cr", "quadrupole_coupling_size_MHz": 1.21, "highest_NQR_line_MHz": 0.606}, "V": {"Vzz_1e21_V_per_m2": 2.41, "asymmetry": 0.9, "isotope": "51V", "quadrupole_coupling_size_MHz": 3.03, "highest_NQR_line_MHz": 0.592}, "Se1": {"Vzz_1e21_V_per_m2": 16.6, "asymmetry": 0.0}, "Se2": {"Vzz_1e21_V_per_m2": -5.93, "asymmetry": 0.0}, "Se3": {"Vzz_1e21_V_per_m2": -7.8, "asymmetry": 0.65}, "Se4": {"Vzz_1e21_V_per_m2": 15.8, "asymmetry": 0.15}}}, "ground_state": {"method": "r²SCAN", "program": "dft", "energy_above_hull_meV_per_atom": 0, "magnetic_order": "ferromagnetic"}, "notes_on_the_results": {"notes": ["By Löwdin's projections, Ga's p orbital along the axis of Vzz holds 0.57 electrons, and the two across it 0.56 each on average. These counts move charge from anions to cations, so they compare only between sites with like neighbours, and to about 0.03 electron. In our tests an imbalance of under 0.2 electron followed the gradient poorly.", "Where the asymmetry is near 1, Vzz's sign and axis say little.", "The remaining notes are on the crystal's structure and ground state.", "Calculated moments can open a gap as narrow as this crystal's in one that is really a metal, as r²SCAN's do in TaSe₂, though a real gap may also be wider."]}, "run_times": {"this_property": ["r²SCAN single point with electric field gradients (13 atoms, 200 k-points, spin-polarised): 35 s on 16 vCPUs (AMD EPYC).", "r²SCAN single point (13 atoms, 200 k-points, spin-polarised): 44 s on 16 vCPUs (AMD EPYC).", "Together these used 21 vCPU-minutes."]}}